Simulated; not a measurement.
{"formula": "Pd4AgBi", "space_group": "C2/m", "property": "orbital make-up of the electronic states", "method": {"name": "r²SCAN, with Löwdin's projections of the states", "program": "our DFT code", "known_error": "In our tests on 61 crystals, our DFT code and VASP agreed within 0.05 eV on a centre and 1 point on a share nine times in ten, but another choice of orbitals often changes a share by 10 to 60% of itself, and typically moves a centre by 0.1 eV, or by 0.3 for an early metal's d and 0.7 for a metal's p."}, "notes": ["Our DFT code projects the states on free atoms' orbitals, made orthogonal by Löwdin's method, and our own script averages over energy, so counts and shares are approximate.", "A shell's centre is the mean energy of the middle 80% of its filled states, over all its element's atoms, and its marks are the means around their 10% and 90% points. Its count includes its share of the bonds, so a formally empty shell has one too.", "Energies are from the Fermi level, and states are counted down to −12 eV, or −17 for Bi 6s and Bi 6p. A shell may have gaps between its marks, so its centre is a mean and needn't be a level. Weight in a distant band can pull a mark far out, and the centre too.", "Densities of states are of both spins, and are converged to about 5%, except beside narrow peaks and in dips. Those at the Fermi level are averaged over about 0.1 eV, so beside a steep edge they take in its tail.", "The rest of the states lies in shells that aren't named, such as most elements' outer s, or in no orbital, as between the atoms. Most metals' empty p shells aren't projected on, so their neighbours' counts and shares take in part of that weight.", "These states are calculated without spin–orbit coupling, which would split Bi 6p."], "values": {"filled_shells": {"Pd 4d": {"electrons_per_atom": 9.4, "centre_eV": -2.46, "lower_mark_eV": -4.5, "upper_mark_eV": -0.9}, "Ag 4d": {"electrons_per_atom": 9.8, "centre_eV": -4.69, "lower_mark_eV": -5.5, "upper_mark_eV": -2.5}, "Bi 6s": {"electrons_per_atom": 1.7, "centre_eV": -11.39, "lower_mark_eV": -12.4, "upper_mark_eV": -3.0}, "Bi 6p": {"electrons_per_atom": 3.0, "centre_eV": -4.39, "lower_mark_eV": -6.1, "upper_mark_eV": -1.0}}, "states_at_the_fermi_level_per_eV_per_atom": 0.39, "mean_states_per_eV_per_atom_in_ranges_from_the_fermi_level": {"−1.5 to 0 eV": 1.27, "−0.3 to 0 eV": 0.38, "0 to 0.3 eV": 0.43, "0 to 1.5 eV": 0.36}, "shares_at_the_fermi_level_percent": {"Pd 4d": 52, "Bi 6p": 20, "Bi 6s": 3, "Ag 4d": 3, "the rest": 21}, "states_at_the_fermi_level_per_eV_per_atom_of_its_element": {"Pd 4d": 0.31, "Ag 4d": 0.067, "Bi 6s": 0.08, "Bi 6p": 0.48}}, "structure": {"cell": {"a": 9.084, "b": 4.013, "c": 5.871, "beta": 109.39}, "sites": [["Pd", "4i", 0.3303, 0, 0.161], ["Pd", "4i", 0.3347, 0, 0.6726], ["Ag", "2a", 0, 0, 0], ["Bi", "2c", 0, 0, 0.5]], "relaxed_in": "r²SCAN", "starting_structure": "a calculated one from the Alexandria database"}, "ground_state": {"method": "r²SCAN", "program": "our DFT code", "energy_above_hull_meV_per_atom": 38, "magnetic_order": "none"}, "notes_on_the_results": {"notes": ["Within 1.5 eV of the Fermi level the density of states, per eV and atom and averaged over about 0.1 eV, is highest (2.33) at −1.00 eV. Within 1.5 eV of the Fermi level it is lowest (0.28) at the upper end of that range."]}, "run_times": {"this_property": ["Our DFT code, r²SCAN single point with density of states (6 atoms, 700 k-points, 3,888-point k-mesh for the density of states): 34 s on 16 vCPUs (AMD EPYC)."]}}